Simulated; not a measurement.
{"formula": "Sc5Mg4Zn", "space_group": "P4/mmm", "property": "plasma frequency and Fermi velocity", "method": {"name": "r²SCAN", "program": "The DFT code and BoltzTraP2 26.3.1", "known_error": "In our tests on 28 metals, its plasma frequencies missed the measured ones by 13% in the median and were mostly too high, most of all in the magnets Fe and FeSn, at 1.7 and 2.6 times the measured."}, "notes": ["BoltzTraP2 interpolated the bands from 5776 irreducible k-points. The sums over the Fermi surface are at 300 K, without spin–orbit coupling. The plasma frequency is Drude's, unscreened. All electrons are taken to have one mean free path λ, which isn't calculated. Correlations that make electrons heavier are left out.", "These are the figures of the magnetic order that is given, and can change much with that order."], "caution": "The crystal's structure or ground state is in some doubt; see the notes after the results.", "values": {"plasma_frequency_eV": 3.18, "rms_fermi_velocity_1e5_m_per_s": 3.09, "resistivity_times_mean_free_path_1e-16_ohm_m2": 16.8, "lowest_plasma_frequency_eV": 2.91, "highest_plasma_frequency_eV": 3.31, "resistivity_times_mean_free_path_along_best_axis_1e-16_ohm_m2": 15.2, "resistivity_times_mean_free_path_along_worst_axis_1e-16_ohm_m2": 21.5, "spin_polarisation_of_current_percent": -8}, "structure": {"cell": {"a": 3.491, "c": 18.281}, "sites": [["Sc", "1a", 0, 0, 0], ["Sc", "2g", 0, 0, 0.2061], ["Sc", "2g", 0, 0, 0.4141], ["Mg", "2h", 0.5, 0.5, 0.1031], ["Mg", "2h", 0.5, 0.5, 0.3085], ["Zn", "1d", 0.5, 0.5, 0.5]], "relaxed_in": "r²SCAN", "starting_structure": "a calculated one from the Alexandria database"}, "ground_state": {"method": "r²SCAN", "program": "dft", "energy_above_hull_meV_per_atom": 9, "magnetic_order": "ferrimagnetic", "kind_of_order_is_decided_in_this_method": false}, "notes_on_the_results": {"notes": ["The plasma frequency is 3.31 eV in the ab plane and 2.91 along c, with a root mean square of 3.18.", "The resistivity times λ is 15.2 × 10⁻¹⁶ Ω m² in the ab plane and 21.5 along c, with a harmonic mean of 16.8.", "The mean plasma frequency is 2.16 eV for the majority spin and 2.34 eV for the minority spin, which add in squares. In these sums the two spins have 0.49 and 0.42 states per eV and atom, with root-mean-square velocities of 2.86 and 3.34 × 10⁵ m/s. With one relaxation time, the current's spin polarisation is 8%, in favour of the minority spin.", "The remaining notes are on the crystal's structure and ground state.", "The magnetic order is undecided, since the lowest states are too close to rank with confidence. DFT often gives a metal weak moments that the real one lacks, so this one's may not be real."]}, "run_times": {"this_property": ["r²SCAN single point with band energies, 26 runs (20 atoms, 196 k-points, spin-polarised): from 55 s (bands at 78 k-points) to 2.9 min (bands at 578 k-points) on 16 vCPUs (AMD EPYC), summing to 61 min.", "BoltzTraP2, band interpolation and Boltzmann transport, 6 runs (20 atoms): from 4 s (39 bands, 36 irreducible k-points) to 73 s (41 bands, 2,187 irreducible k-points) on 4 vCPUs (AMD EPYC), summing to 2.0 min.", "BoltzTraP2, band interpolation and Boltzmann transport (20 atoms, 41 bands, 5,776 irreducible k-points): 2.9 min on 32 vCPUs (AMD EPYC).", "Together these used 18 vCPU-hours."]}}